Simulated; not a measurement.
{"formula": "Mg6Rh5In", "space_group": "Immm", "property": "plasma frequency and Fermi velocity", "method": {"name": "r²SCAN", "program": "The DFT code and BoltzTraP2 26.3.1", "known_error": "In our tests on 28 metals, its plasma frequencies missed the measured ones by 13% in the median and were mostly too high, most of all in the magnets Fe and FeSn, at 1.7 and 2.6 times the measured."}, "notes": ["BoltzTraP2 interpolated the bands from 454 irreducible k-points. The sums over the Fermi surface are at 300 K, without spin–orbit coupling. The plasma frequency is Drude's, unscreened. All electrons are taken to have one mean free path λ, which isn't calculated. Correlations that make electrons heavier are left out."], "structure": {"cell": {"a": 4.408, "b": 6.466, "c": 13.079}, "sites": [["Mg", "4g", 0, 0.2184, 0], ["Mg", "8l", 0, 0.2674, 0.3239], ["Rh", "2b", 0, 0.5, 0.5], ["Rh", "4i", 0, 0, 0.1699], ["Rh", "4j", 0.5, 0, 0.3491], ["In", "2c", 0.5, 0.5, 0]], "relaxed_in": "r²SCAN", "starting_structure": "a calculated one from the Alexandria database"}, "values": {"plasma_frequency_eV": 4.19, "rms_fermi_velocity_1e5_m_per_s": 6.65, "resistivity_times_mean_free_path_1e-16_ohm_m2": 20.2, "lowest_plasma_frequency_eV": 3.78, "highest_plasma_frequency_eV": 4.58, "resistivity_times_mean_free_path_along_best_axis_1e-16_ohm_m2": 17.6, "resistivity_times_mean_free_path_along_worst_axis_1e-16_ohm_m2": 24.2}, "ground_state": {"method": "r²SCAN", "program": "dft", "energy_above_hull_meV_per_atom": 6, "magnetic_order": "none"}, "notes_on_the_results": {"notes": ["The plasma frequency is 4.58 eV along a, 4.17 along c and 3.78 along b, with a root mean square of 4.19. On their own k-mesh, these sums have 0.24 states per eV and atom at the Fermi level.", "The resistivity times λ is 17.6 × 10⁻¹⁶ Ω m² along a, 19.7 along c and 24.2 along b, with a harmonic mean of 20.2."]}, "run_times": {"this_property": ["r²SCAN single point with band energies, 5 runs (12 atoms, 243 k-points): from 9 s (bands at 77 k-points) to 20 s (bands at 320 k-points) on 16 vCPUs (AMD EPYC), summing to 82 s.", "BoltzTraP2, band interpolation and Boltzmann transport, 3 runs (12 atoms): from 6 s (6 bands, 77 irreducible k-points) to 9 s (6 bands, 188 irreducible k-points) on 4 vCPUs (AMD EPYC), summing to 22 s.", "Together these used 23 vCPU-minutes."]}}